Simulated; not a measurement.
{"formula": "LaWN3", "space_group": "Amm2", "property": "plasma frequency and Fermi velocity", "method": {"name": "r²SCAN", "program": "The DFT code and BoltzTraP2 26.3.1", "known_error": "In our tests on 28 metals, its plasma frequencies missed the measured ones by 13% in the median and were mostly too high, most of all in the magnets Fe and FeSn, at 1.7 and 2.6 times the measured."}, "notes": ["BoltzTraP2 interpolated the bands from 1782 irreducible k-points. The sums over the Fermi surface are at 300 K, without spin–orbit coupling. The plasma frequency is Drude's, unscreened. All electrons are taken to have one mean free path λ, which isn't calculated. Correlations that make electrons heavier are left out."], "caution": "Some of these results are doubtful; see the notes after them.", "structure": {"cell": {"a": 3.941, "b": 7.826, "c": 8.579}, "sites": [["La", "2a", 0, 0, 0], ["La", "2a", 0, 0, 0.4813], ["W", "4e", 0.5, 0.2434, 0.7283], ["N", "2b", 0.5, 0, 0.215], ["N", "2b", 0.5, 0, 0.6547], ["N", "4d", 0, 0.2458, 0.685], ["N", "4e", 0.5, 0.2177, 0.9365]], "relaxed_in": "r²SCAN", "starting_structure": "a calculated one from the Materials Project"}, "values": {"plasma_frequency_eV": 1.36, "rms_fermi_velocity_1e5_m_per_s": 3.53, "resistivity_times_mean_free_path_1e-16_ohm_m2": 130, "lowest_plasma_frequency_eV": 0.13, "highest_plasma_frequency_eV": 1.69, "resistivity_times_mean_free_path_along_best_axis_1e-16_ohm_m2": 85.0, "resistivity_times_mean_free_path_along_worst_axis_1e-16_ohm_m2": null}, "ground_state": {"method": "r²SCAN", "program": "dft", "energy_above_hull_meV_per_atom": 15, "magnetic_order": "none"}, "notes_on_the_results": {"notes": ["The plasma frequency is 1.69 eV along a, 1.64 along b and 0.13 along c, with a root mean square of 1.36. On their own k-mesh, these sums have 0.075 states per eV and atom at the Fermi level.", "The resistivity times λ is 85.0 × 10⁻¹⁶ Ω m² along a, 88.5 along b and 10000 along c, with a harmonic mean of 130. A product of over 999 isn't given as a value, since it is only rough, and the k-mesh's noise can make it far too low.", "A plasma frequency under 0.2 eV may be mostly the k-mesh's noise.", "In this method it has few carriers, whose number rests on a slight overlap of the bands, so these figures are only rough.", "The remaining notes are on the crystal's structure and ground state.", "The crystal lies 15 meV per atom above another structure of this formula, one from the Materials Project in space group R3c.", "The ground state's bands, in r²SCAN, touch or overlap only slightly, and that functional can close a real gap."]}, "run_times": {"this_property": ["r²SCAN single point with band energies (10 atoms, 350 k-points, bands at 105 k-points): 34 s on 4 vCPUs (AMD EPYC).", "r²SCAN single point with band energies, 6 runs (10 atoms, 350 k-points): from 14 s (bands at 275 k-points) to 40 s (bands at 1,782 k-points) on 16 vCPUs (AMD EPYC), summing to 2.3 min.", "BoltzTraP2, band interpolation and Boltzmann transport, 4 runs (10 atoms, 3 bands): from 3 s (105 irreducible k-points) to 16 s (1,782 irreducible k-points) on 4 vCPUs (AMD EPYC), summing to 26 s.", "Together these used 41 vCPU-minutes."]}}